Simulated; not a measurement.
{"formula": "Mg7Pd2Ag", "space_group": "P3m1", "property": "Bader charges", "method": {"name": "r²SCAN, with Bader's analysis of the density", "program": "our DFT code", "known_error": "In our tests on over 100 crystals, our DFT code's and VASP's mean charges of an element differed by 0.01 e in the median, and by about 0.3 e at most, in perchlorates, where our DFT code's match a calculation with all the electrons."}, "notes": ["Sites are numbered by element in the order of the structure's list, and are given only where an element's atoms differ by 0.05 e or more.", "A Bader charge is not an oxidation state: in a salt it's usually smaller, and in an alloy it also counts how the atoms share the space.", "Our own script averages the atoms' charges, and gives any maximum of the density on a bond between two like atoms of a non-metal or metalloid to those atoms.", "Electrons between the atoms, as in an electride, count as an atom's unless the density has a maximum there."], "values": {"mean_charges_e": {"Mg": 1.43, "Pd": -3.46, "Ag": -3.09}, "charges_of_unlike_sites_e": {"Mg1": 1.43, "Mg2": 1.44, "Mg3": 1.41, "Mg4": 1.44, "Mg5": 1.42, "Mg6": 1.47, "Mg7": 1.41, "Pd1": -3.18, "Pd2": -3.75}, "mean_basin_volumes_Å3": {"Mg": 8.0, "Pd": 49.5, "Ag": 46.9}}, "structure": {"cell": {"a": 4.605, "c": 11.001}, "sites": [["Mg", "1a", 0, 0, 0], ["Mg", "1a", 0, 0, 0.2585], ["Mg", "1a", 0, 0, 0.5301], ["Mg", "1b", "1/3", "2/3", 0.3686], ["Mg", "1b", "1/3", "2/3", 0.8514], ["Mg", "1c", "2/3", "1/3", 0.1394], ["Mg", "1c", "2/3", "1/3", 0.6928], ["Pd", "1a", 0, 0, 0.7657], ["Pd", "1b", "1/3", "2/3", 0.1149], ["Ag", "1c", "2/3", "1/3", 0.418]], "relaxed_in": "r²SCAN", "starting_structure": "a calculated one from the Alexandria database"}, "ground_state": {"method": "r²SCAN", "program": "our DFT code", "energy_above_hull_meV_per_atom": 98, "magnetic_order": "none"}, "run_times": {"this_property": ["Our DFT code, r²SCAN single point with Bader charges (10 atoms, 605 k-points): 63 s on 4 vCPUs (Intel Xeon)."]}}